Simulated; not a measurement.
{"property": "binding of a point defect to a dislocation", "host": "BAs", "host_structure": "zinc-blende", "dislocation": "30° Shockley partial", "burgers_vector": "1/6⟨112⟩, 1.95 Å long", "line": "⟨110⟩", "glide_plane": "{111}", "core": "As core", "form": "glide set, with its core atoms paired along the line", "defect": "Si in place of B", "series": ["Substitutes for B, and its vacancy, at the 30° Shockley partial (As core) in BAs, by defect", "Si in place of B at the dislocations of BAs, by dislocation"], "definition": "The defect's energy in the perfect crystal less that at its best place found at the core, each over the same cell without it, so that a positive value means attraction. The defect is defined by the atoms added and removed, and may take any shape. The main value has the Fermi level at the middle of each method's own gap, and on each side the charge that HSE06 makes stable there, among those found. The cores' own bands keep their filling.", "cell": "A periodic cell of 576 atoms, 13.5 Å long along the line, has two straight dislocations of opposite sign, joined by a ribbon of intrinsic stacking fault. Each lies 16 Å from the nearest other, and the cell was strained to cancel its mean stress, except along the line. The two cores are chemically unlike, and can carry opposite charges, which shifts each one's electrostatic potential. One dislocation takes the defect.", "method": "Plane-wave PAW DFT in our DFT code, at 0 K, with no vibrations or spin–orbit coupling. Every run has a cutoff of 330 eV (the middle of its fade, and below the program's default for many elements), with our DFT code's larger frozen core for As, and Gaussian smearing of 0.01 eV. r²SCAN relaxed the structures, at its own lattice. The values in HSE06 and a dielectric-dependent r²SCAN hybrid (10.7% exact exchange, which is 1/ε∞ in r²SCAN) are single points on those. Each supercell's energy follows our DFT code's search for lower electronic states, magnetic ones included. The reference is a perfect supercell of 576 atoms with the same length along the line. Forces are under 0.02 eV/Å, at the k-point (¼, ¼, ¼). Charged cells have Kumagai and Oba's correction, with r²SCAN's static permittivity (a mean of 9.4), and the two cells are aligned by the potential at the atoms farthest from the cores. A charge counts only where our own test finds its carriers bound to the defect, and not spread through the cell or along a core. A carrier that only a hybrid's own relaxation would trap is missed.", "search": "At the core the learned potential PET-MAD made 68 relaxations, from unlike sites and from random leaps. At each charge of the main search another learned potential relaxed 47 starts. DFT relaxed 18 structures: the lowest of those and some sites picked for their strain or bonding, and at other charges its own lowest and some with a bond opened. The perfect crystal was searched likewise, with 3 in DFT.", "known_errors": "This kind of calculation missed its small check against measurements. In Si, r²SCAN binds neutral O 44% and neutral B 90% more strongly than measured, and neutral Au 53% more weakly, though measurements average over sites. A weaker check of sites, mostly against images of nitride alloys, passed with 9 of 10: in eight cases in GaN, AlN and diamond (four from one experiment) r²SCAN puts the solute on the observed side of the core, as its size alone would, and in GaN it picks the dislocation that gathers more Al, but not the one that gathers more Mg. Binding energies in other hosts, and the charge levels, are unchecked. In 15 repeats, a cell with 1.8 times the atoms changed r²SCAN's binding by 0.025 eV (3%) on average, and by up to 0.08 eV (20%) for a charged dopant in GaAs. In 5, a longer line changed it by 0.016 eV (1%) on average. In 29 random cases, two searches from different seeds, one twice as wide and neither with exchanges of atoms, gave main values within 0.05 eV in 25. For a vacancy and an interstitial in SiC they differed by 0.6 and 0.7 eV (19 and 66%). In 6 cases the energy at some charge differed by over 0.1 eV, so the other charges and the levels are less sure. On 67 bindings in 14 semiconductors, r²SCAN in VASP differed by 0.024 eV (2%) on average, and at most by 0.18 eV (43%), for Cu in InP. That leaves out five in which VASP ended in another spin state, and those in which it gave no value. In 58 tests of r²SCAN, PBEsol and RPBE on small cells, these settings gave forces within 0.5% of those at 600 eV with the default cores.", "doubts": ["A charged defect's binding here includes the electrostatic potential of a charged line, which depends on the distance to the other core, and in a real crystal on its screening.", "Some of these results are doubtful; see the notes after them."], "charge": {"at_the_core": -1, "in_the_perfect_crystal": 1}, "binding_energy_eV": {"r²SCAN": 0.98, "HSE06": 0.77, "dielectric-dependent r²SCAN hybrid": 0.91}, "agreement": "All find attraction. They span 0.21 eV, or 24% of their mean size.", "by_charge": {"+1": {"r²SCAN at the core": "4 As at 2.25–2.37 Å, 0.0 μB", "r²SCAN in the perfect crystal": "4 As at 2.28 Å, 0.0 μB", "binding_eV": {"r²SCAN": 0.38, "HSE06": 0.37}}, "0": {"r²SCAN at the core": "leaves electrons in a band", "r²SCAN in the perfect crystal": "leaves electrons in a band"}, "−1": {"r²SCAN at the core": "5 As at 2.26–2.82 Å, 0.0 μB", "r²SCAN in the perfect crystal": "leaves electrons in a band"}, "−3": {"r²SCAN at the core": "leaves electrons in a band", "r²SCAN in the perfect crystal": "not calculated"}}, "charge_levels": {"about": "Transitions between the charges that count, in eV above the perfect crystal's valence edge, so with no shallow, hydrogen-like ones. HSE06 has only the charges that r²SCAN makes stable in or near its gap, at the core or in the crystal. The core's are given only within the window in which the clean core stays neutral, as judged by the clean array's bands and by opening a bond to trap two carriers.", "r²SCAN": {"crystal's_gap": 1.4, "in_the_perfect_crystal": "none found", "window": [0.11, 0.7], "at_the_core": {"+1/−1": 0.4}, "binding_eV_with_the_Fermi_level_at_the_window's_ends": [0.38, 0.98]}, "HSE06": {"crystal's_gap": 1.84, "in_the_perfect_crystal": "none found", "window": [0.12, 1.16], "at_the_core": {"+1/−1": 0.72}, "binding_eV_with_the_Fermi_level_at_the_window's_ends": [0.37, 1.25]}}, "by_place": {"about": "r²SCAN's binding at each unlike place that it relaxed, with the charge +1 there and in the perfect crystal. It leaves out 1 where the defect didn't hold that charge or the other dislocation changed, which may be lower.", "columns": ["x from the core's middle (Å)", "y", "the clean site's volume (% over the crystal's)", "nearest atoms", "binding (eV)"], "rows": [[0.4, 2.7, 6.0, "4 As at 2.25–2.37 Å", 0.38], [0.4, 2.7, 6.9, "4 As at 2.25–2.37 Å", 0.37], [-2.6, 2.8, 0.9, "4 As at 2.29–2.32 Å", 0.21], [1.6, 0.0, 6.2, "4 As at 2.28–2.33 Å", 0.0], [-6.9, -8.3, 0.0, "4 As at 2.27–2.28 Å", 0.0, "between the dislocations"], [-1.9, 0.1, -0.2, "4 As at 2.24–2.30 Å", -0.27], [0.9, -5.6, -3.1, "4 As at 2.24–2.27 Å", -0.45]]}, "structures_in_r²SCAN": {"about": "Of the main states. Atoms are given in Å from the guest, with z along the line, and at the core y normal to {111}. The crystal's nearest neighbours are 2.07 Å apart. A Löwdin charge depends on its basis, and suits only a comparison of the two places.", "clean_core": {"period_ang": 6.77, "in_6.77_ang_of_line": {"rings_of_3_4_5_or_7_atoms": {"5": 3}, "atoms_without_their_four_usual_neighbours": {"As bonded to 1 As and 3 B": 2}}, "shortest_and_longest_bonds_ang": {"B–As": [2.01, 2.19], "As–As": [2.6, 2.6]}, "least_and_greatest_bond_angle_deg": [93, 125]}, "at_the_core": {"ang_from_the_core's_middle": 1.6, "side": "level with its middle", "clean_site's_Voronoi_volume_percent_over_the_crystal's": -0.2, "clean_site's_neighbours": {"As": 4}, "electron's_potential_energy_at_the_clean_site_over_the_far_atoms'_eV": -0.31, "nearest_atoms": "5 As at 2.26–2.82 Å", "ang_off_its_site": 0.44, "host_atoms_that_moved_over_0.3_bonds": 1, "Lowdin_charge_e": 0.28, "moment_added_to_the_cell_muB": 0.0, "charge_correction_eV": 0.09, "atoms": ["Si 0.00 0.00 0.00", "As 1.67 -0.84 -1.26", "As -1.47 -0.62 1.65", "As 0.04 2.32 0.14", "As -1.32 -0.62 -1.99", "As 1.38 -0.69 2.36", "B -0.28 0.12 3.24", "B 1.53 -2.79 -0.69", "B -1.42 -2.70 1.31", "As -0.44 -3.38 -0.46", "B -1.01 2.89 -1.61", "B 3.41 0.10 -0.95", "B 2.06 2.88 0.40", "B -1.02 2.93 1.81", "B -3.31 0.15 1.53", "B -0.31 0.10 -3.66", "B -1.40 -2.70 -2.12"]}, "in_the_perfect_crystal": {"nearest_atoms": "4 As at 2.28 Å", "ang_off_its_site": 0.0, "host_atoms_that_moved_over_0.3_bonds": 0, "Lowdin_charge_e": 0.28, "moment_added_to_the_cell_muB": 0.0, "charge_correction_eV": 0.09, "atoms": ["Si 0.00 0.00 0.00", "As 1.08 -0.76 -1.86", "As 1.08 -0.76 1.86", "As -2.15 -0.76 0.00", "As 0.00 2.28 0.00", "B -0.01 0.00 -3.43", "B -0.01 0.00 3.43", "B -2.98 0.00 -1.73", "B -2.98 0.00 1.73", "B -1.00 2.81 -1.72", "B -1.00 2.81 1.73", "B -1.98 -2.82 0.00", "B 2.00 2.80 0.00", "B 2.99 0.00 -1.71", "B 0.99 -2.82 1.71", "B 2.99 0.00 1.71", "B 0.99 -2.82 -1.71"]}}, "notes_on_the_results": {"doubts": ["In r²SCAN the clean cell would itself take up charge at that Fermi level, so the neutral line isn't the true reference there."]}, "run_times": ["r²SCAN relaxation of the host alone in the dipole's cell, with a search for lower electronic states, in our DFT code (576 atoms): 33 s on one H100.", "a search of a defect's sites and shapes, with the learned potential PET-MAD, 2 runs (576 atoms): 202 to 336 s each on 16 vCPUs (AMD EPYC).", "r²SCAN relaxation of the defect in the dipole's cell, with a search for lower electronic states, in our DFT code, 18 runs (576 atoms): 20 to 47 s each on one H100.", "relaxations with a learned potential, and not DFT, 7 runs (576 atoms): 5 to 21 s each on one shared H100.", "r²SCAN relaxation of the host after the guest has left, in the dipole's cell, with a search for lower electronic states, in our DFT code, 2 runs (576 atoms): 21 to 27 s each on one H100.", "HSE06 single point of the defect in the dipole's cell, with a search for lower electronic states, in our DFT code, 2 runs (576 atoms): 34 to 36 s each on one H100.", "HSE06 single point of the host alone in the dipole's cell, with a search for lower electronic states, in our DFT code (576 atoms): 39 s on one H100.", "r²SCAN relaxation of carriers that the clean core traps, in the dipole's cell, with a search for lower electronic states, in our DFT code, 2 runs (576 atoms): 25 to 28 s each on one H100.", "HSE06 single point of carriers that the clean core traps, in the dipole's cell, with a search for lower electronic states, in our DFT code (576 atoms): 38 s on one H100.", "dielectric-dependent r²SCAN hybrid single point of the defect in the dipole's cell, with a search for lower electronic states, in our DFT code (576 atoms): 45 s on one H100.", "dielectric-dependent r²SCAN hybrid single point of the host alone in the dipole's cell, with a search for lower electronic states, in our DFT code (576 atoms): 48 s on one H100.", "r²SCAN relaxation of the host alone in the perfect supercell, with a search for lower electronic states, in our DFT code (576 atoms): 20 s on one H100.", "r²SCAN relaxation of the defect in the perfect supercell, with a search for lower electronic states, in our DFT code, 3 runs (576 atoms): 20 to 30 s each on one H100.", "HSE06 single point of the defect in the perfect supercell, with a search for lower electronic states, in our DFT code (576 atoms): 36 s on one H100.", "HSE06 single point of the host alone in the perfect supercell, with a search for lower electronic states, in our DFT code (576 atoms): 38 s on one H100.", "dielectric-dependent r²SCAN hybrid single point of the defect in the perfect supercell, with a search for lower electronic states, in our DFT code (576 atoms): 45 s on one H100.", "dielectric-dependent r²SCAN hybrid single point of the host alone in the perfect supercell, with a search for lower electronic states, in our DFT code (576 atoms): 47 s on one H100."]}